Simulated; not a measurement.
{"layers_of": "H", "formula": "H", "series": "Only the coverage changes.", "face": "Al₃Ta(110)", "about": "Part of a network of reactions for the thermal atomic layer deposition of Al3Ta on itself. The slab was cut from the crystal at rev-vdW-DF2's lattice (a = 3.846, c = 8.550 Å), and is 8.1 Å thick, with its lowest 57% of atoms held and Al outermost. In rev-vdW-DF2 it had the lowest surface energy of 23 endings of 9 low-index faces that aren't polar, each in its smallest cell, at chemical potentials midway between those of the film's equilibria with its two neighbouring solids. In rev-vdW-DF2's tests of this slab with Cl, CO and an adatom, a finer k-mesh than the energies' moved an energy of adsorption by up to 0.01 eV (0.7%), a wider cell (where the site was the same) by 0.01 eV (0.6%), and more held layers by 0.04 eV (2.3%), where the percentages are of those energies' mean size.", "method": "Plane-wave PAW DFT in our DFT code. rev-vdW-DF2 made the structures and vibrations, from starts that learned potentials proposed, and r²SCAN+rVV10, optB88-vdW and RPBE are single points on those structures. optB88-vdW is close kin to rev-vdW-DF2, so their agreement shows little. RPBE has no dispersion, so it binds large fragments too weakly, to the slab and to each other. A star marks what is adsorbed. Energies are electronic, with no zero-point energy unless they say so. PET-MAD ran with D3 dispersion. The slab is Al66Ta18, with its lowest 48 atoms held, in a cell of 1.40 nm² by 25 Å, with a dipole correction. Its k-mesh is 2×2 shifted for structures and 3×3 for energies, which are extrapolated from a Gaussian smearing of 0.2 eV. Each energy had a search for lower electronic states. rev-vdW-DF2's also tested for a magnet, and the other methods have spin only where it found one. Each layer is the lowest that was found with every copy whole and touching the slab, and with no atom of the slab over about 1.8 Å from its site. It has to repeat with the cell, so an order that doesn't fit is missed. Copies may not come within bonding distance, of about 1.25 single bonds, except by metal, Si or B atoms, or as bare P. Nothing here tests a layer against breaking up, or against a compound of the film.", "known_errors": ["Against 9 binding energies of H, O and small molecules on Ru, Rh and Ir, derived from measurements, the mean absolute error was 0.33 eV (29% of the mean size) in rev-vdW-DF2, 0.49 (43%) in r²SCAN+rVV10, 0.33 (29%) in optB88-vdW and 0.29 (25%) in RPBE. In rev-vdW-DF2, all of them were too strong. RPBE's error is mostly that of NH₃ and two alkanes, which it binds too weakly or not at all. In rev-vdW-DF2, 7 differences between them of over 0.2 eV (0.61 on average) were 25% off, and 100% had the right sign. So rev-vdW-DF2 missed our pass mark (0.2 eV and 25%, with differences under 50% off and 85% right in sign). Trends between faces are barely tested. No measured case had a halogen, a precursor or a large ligand, or was on Mo or a compound.", "Against the 7 densest layers seen in vacuum on Ru and Rh, the mean absolute error was 0.10 of a layer (17% of the mean size) in rev-vdW-DF2, 0.14 (23%) in r²SCAN+rVV10, 0.10 (17%) in optB88-vdW and 0.08 (14%) in RPBE. Ours end where one more molecule binds by under 30 kT, partly at assumed temperatures, and Cl's and Br's were 56% and 31% too dense in rev-vdW-DF2, though slow sticking may limit the measured ones. Against 2 measured falls of binding with coverage on Ru, the mean absolute error was 0.18 eV (41% of the mean size) in rev-vdW-DF2, 0.15 (34%) in r²SCAN+rVV10, 0.18 (40%) in optB88-vdW and 0.07 (16%) in RPBE. So rev-vdW-DF2 met our pass mark (20% in the layers, and 0.2 eV and 50% in the falls). No measured case was of a large ligand, or on Mo or a compound.", "For 42 random fragments and faces, a search twice as long from another seed differed by 0.010 eV a copy on average over 216 counts (4% of their mean change with coverage), and 0.24 at worst, where no atom of the slab had moved by over 0.8 Å. Where one had, it was 0.037 eV a copy on average over 69 counts (11% of their mean change with coverage), and 0.23 at worst.", "In 54 random cases with no spin in the narrower cells, VASP's r²SCAN+rVV10 gave the changes in a copy's mean energy with coverage within 0.011 eV of this program's on average (2.4% of their mean size), and 0.05 eV at worst."], "search": "At each count the learned potential PET-MAD began 64 to 96 relaxations, of ordered and random arrangements and of changes to the lowest. Another learned potential also ranked the lowest, with short anneals. DFT relaxed up to 5 of each count, and a lower one may exist.", "reaction": "½ H2(g) → H*", "how_to_read": "A further copy's energy is the mean for those added since the row before. Structures have z from the clean slab's highest atom. Only the last listed copy vibrates, with everything else still, and it needn't be a typical one.", "clean_face_in_rev-vdW-DF2": {"sides_Å": [[10.88, 0.0], [-2.72, 12.82]], "repeats_of_its_smallest_cell": 6, "work_function_eV": 4.01, "highest_atoms_Å": "Ta 2.72 0.00 -1.26; Ta 8.16 0.00 -1.26; Ta 5.44 4.28 -1.26; Ta 0.00 4.27 -1.26; Ta 2.72 8.55 -1.26; Ta 8.16 8.55 -1.26; Al 5.44 0.00 -1.05; Al 0.00 0.00 -1.05; Al 8.16 4.28 -1.05; Al 2.72 4.27 -1.05; Al 5.44 8.55 -1.05; Al 0.00 8.55 -1.05; Al 6.80 2.14 0.00; Al 1.36 2.14 0.00; Al -1.36 6.41 0.00; Al 4.08 6.41 0.00; Al 6.80 10.69 0.00; Al 1.36 10.69 0.00; Al 4.08 2.14 0.00; Al 9.52 2.14 0.00; Al 6.80 6.41 0.00; Al 1.36 6.41 0.00; Al 4.08 10.69 0.00; Al -1.36 10.69 0.00"}, "layers": [{"copies": 1, "per_nm²": 0.7, "each_further_copy_eV": {"rev-vdW-DF2": 0.06, "r²SCAN+rVV10": 0.05, "optB88-vdW": 0.05, "RPBE": 0.14, "range": "0.09 eV, of values near zero (0.01 eV without RPBE)", "signs": "agree"}, "in_rev-vdW-DF2": {"copies_by_their_bonds": {"H to 2 Al": 1}, "bonds_to_the_slab_Å": {"H–Al": "1.81"}, "mean_bader_charge_e": -0.85, "work_function_eV": 4.08, "largest_move_of_a_slab_atom_Å": 0.09, "the_last_copy's_wavenumbers_cm-1": "492 845 1108", "structure_Å": "H 8.16 6.00 1.21"}}, {"copies": 6, "per_nm²": 4.3, "each_further_copy_eV": {"rev-vdW-DF2": -0.14, "r²SCAN+rVV10": -0.19, "optB88-vdW": -0.14, "RPBE": -0.03, "range": "0.16 eV, 128% of their mean size (0.05 eV without RPBE)", "signs": "too near zero to tell"}, "mean_of_all_copies_eV": {"rev-vdW-DF2": -0.11, "r²SCAN+rVV10": -0.15, "optB88-vdW": -0.11, "RPBE": 0.0}, "in_rev-vdW-DF2": {"copies_by_their_bonds": {"H to 2 Al": 3, "H to 1 Al and 1 Ta": 2, "H to 1 Ta": 1}, "bonds_to_the_slab_Å": {"H–Al": "1.80 to 1.91", "H–Ta": "1.83"}, "to_the_nearest_other_copy_Å": "2.19 to 2.25", "mean_bader_charge_e": -0.74, "work_function_eV": 3.99, "largest_move_of_a_slab_atom_Å": 0.18, "the_last_copy_is_bonded": "H to 1 Al and 1 Ta", "the_last_copy's_wavenumbers_cm-1": "417 790 1616", "structure_Å": "H -0.02 4.91 0.48; H 0.01 7.00 1.14; H 8.49 8.02 0.48; H 8.13 5.92 1.20; H 2.75 5.92 1.21; H 2.39 8.01 0.48"}}, {"copies": 9, "per_nm²": 6.5, "each_further_copy_eV": {"rev-vdW-DF2": -0.16, "r²SCAN+rVV10": -0.2, "optB88-vdW": -0.16, "RPBE": -0.06, "range": "0.14 eV, 97% of their mean size (0.04 eV without RPBE)", "signs": "agree"}, "mean_of_all_copies_eV": {"rev-vdW-DF2": -0.13, "r²SCAN+rVV10": -0.16, "optB88-vdW": -0.12, "RPBE": -0.02}, "in_rev-vdW-DF2": {"copies_by_their_bonds": {"H to 2 Al": 5, "H to 1 Al and 1 Ta": 3, "H to 1 Ta": 1}, "bonds_to_the_slab_Å": {"H–Al": "1.79 to 2.01", "H–Ta": "1.81 to 1.83"}, "to_the_nearest_other_copy_Å": "2.21 to 2.62", "mean_bader_charge_e": -0.73, "work_function_eV": 4.07, "largest_move_of_a_slab_atom_Å": 0.22, "the_last_copy_is_bonded": "H to 1 Al and 1 Ta", "the_last_copy's_wavenumbers_cm-1": "304 693 1625", "structure_Å": "H 5.42 6.78 1.22; H 5.44 4.26 0.53; H 2.70 11.27 1.14; H -0.04 10.21 1.20; H 5.45 10.18 1.20; H 5.43 1.75 1.20; H 0.36 12.34 0.49; H 7.78 -0.52 0.49; H 2.83 9.17 0.49"}}, {"copies": 12, "per_nm²": 8.6, "each_further_copy_eV": {"rev-vdW-DF2": -0.19, "r²SCAN+rVV10": -0.23, "optB88-vdW": -0.19, "RPBE": -0.08, "range": "0.15 eV, 87% of their mean size (0.04 eV without RPBE)", "signs": "agree"}, "mean_of_all_copies_eV": {"rev-vdW-DF2": -0.14, "r²SCAN+rVV10": -0.18, "optB88-vdW": -0.14, "RPBE": -0.04}, "in_rev-vdW-DF2": {"copies_by_their_bonds": {"H to 2 Al": 7, "H to 1 Al and 1 Ta": 3, "H to 1 Ta": 2}, "bonds_to_the_slab_Å": {"H–Al": "1.78 to 2.00", "H–Ta": "1.83"}, "to_the_nearest_other_copy_Å": "2.22 to 2.85", "mean_bader_charge_e": -0.73, "work_function_eV": 4.13, "largest_move_of_a_slab_atom_Å": 0.22, "the_last_copy_is_bonded": "H to 1 Al and 1 Ta", "the_last_copy's_wavenumbers_cm-1": "349 739 1614", "structure_Å": "H 5.42 6.83 1.21; H 5.75 4.44 0.53; H 2.76 11.28 1.15; H -0.03 10.21 1.21; H 5.50 10.28 1.22; H 5.42 1.71 1.21; H 8.17 5.89 1.18; H 7.83 8.02 0.47; H 8.14 2.57 1.23; H 0.39 12.32 0.48; H 7.83 -0.19 0.52; H 2.52 9.18 0.49"}}, {"copies": 15, "per_nm²": 10.8, "each_further_copy_eV": {"rev-vdW-DF2": -0.16, "r²SCAN+rVV10": -0.18, "optB88-vdW": -0.17, "RPBE": -0.06, "range": "0.12 eV, 84% of their mean size (0.02 eV without RPBE)", "signs": "agree"}, "mean_of_all_copies_eV": {"rev-vdW-DF2": -0.14, "r²SCAN+rVV10": -0.18, "optB88-vdW": -0.14, "RPBE": -0.04}, "in_rev-vdW-DF2": {"copies_by_their_bonds": {"H to 2 Al": 8, "H to 1 Al and 1 Ta": 4, "H to 1 Ta": 2, "H to 1 Al": 1}, "bonds_to_the_slab_Å": {"H–Al": "1.62 to 1.99", "H–Ta": "1.83"}, "to_the_nearest_other_copy_Å": "2.26 to 3.40", "mean_bader_charge_e": -0.72, "work_function_eV": 4.38, "largest_move_of_a_slab_atom_Å": 0.32, "the_last_copy_is_bonded": "H to 2 Al", "the_last_copy's_wavenumbers_cm-1": "590 926 1149", "structure_Å": "H 5.83 3.87 0.51; H 10.87 6.86 1.21; H 8.49 8.71 0.51; H 0.05 1.75 1.23; H 2.73 11.17 1.17; H -0.34 4.12 0.51; H 8.20 2.74 1.14; H 5.42 1.66 1.17; H 8.10 11.08 1.23; H 4.08 6.41 1.93; H 7.93 0.60 0.48; H 0.24 12.23 0.48; H -0.05 10.09 1.14; H 2.32 8.95 0.51; H 8.16 5.97 1.21"}}, {"copies": 18, "per_nm²": 12.9, "each_further_copy_eV": {"rev-vdW-DF2": -0.12, "r²SCAN+rVV10": -0.18, "optB88-vdW": -0.13, "RPBE": -0.01, "range": "0.17 eV, 155% of their mean size (0.06 eV without RPBE)", "signs": "too near zero to tell"}, "mean_of_all_copies_eV": {"rev-vdW-DF2": -0.14, "r²SCAN+rVV10": -0.18, "optB88-vdW": -0.14, "RPBE": -0.04}, "in_rev-vdW-DF2": {"copies_by_their_bonds": {"H to 2 Al": 12, "H to 1 Ta": 6}, "bonds_to_the_slab_Å": {"H–Al": "1.77 to 1.82", "H–Ta": "1.82 to 1.83"}, "to_the_nearest_other_copy_Å": "2.49 to 2.87", "mean_bader_charge_e": -0.72, "work_function_eV": 4.2, "largest_move_of_a_slab_atom_Å": 0.23, "the_last_copy_is_bonded": "H to 2 Al", "the_last_copy's_wavenumbers_cm-1": "624 996 1167", "structure_Å": "H 5.68 4.52 0.55; H 2.56 5.94 1.20; H 7.99 5.94 1.20; H 8.40 8.31 0.55; H 2.65 2.60 1.22; H 2.66 11.17 1.23; H 0.24 4.52 0.55; H 8.09 2.60 1.22; H 5.38 1.66 1.23; H 8.10 11.17 1.23; H -0.16 6.89 1.20; H 8.28 0.00 0.58; H 0.12 12.83 0.58; H -0.06 1.66 1.23; H -0.07 10.23 1.23; H 2.96 8.31 0.55; H 5.37 10.23 1.23; H 5.28 6.89 1.20"}}, {"copies": 21, "per_nm²": 15.1, "mean_of_all_copies_eV": {"rev-vdW-DF2": -0.12, "r²SCAN+rVV10": -0.15, "optB88-vdW": -0.12, "RPBE": -0.01}, "in_rev-vdW-DF2": {"copies_by_their_bonds": {"H to 2 Al": 12, "H to 1 Al and 1 Ta": 4, "H to 1 Ta": 3, "H to 2 Al and 1 Ta": 1, "H to 1 Al": 1}, "bonds_to_the_slab_Å": {"H–Al": "1.60 to 2.02", "H–Ta": "1.81 to 1.88"}, "to_the_nearest_other_copy_Å": "1.91 to 2.81", "mean_bader_charge_e": -0.73, "work_function_eV": 4.3, "largest_move_of_a_slab_atom_Å": 1.6, "the_last_copy_is_bonded": "H to 2 Al", "the_last_copy's_wavenumbers_cm-1": "597 924 1156", "structure_Å": "H 5.72 4.13 0.56; H 2.74 6.03 1.27; H 8.13 5.87 1.20; H 2.47 8.59 0.57; H 8.52 8.14 0.55; H 2.74 2.59 1.19; H 2.83 11.14 1.18; H 1.31 4.87 0.03; H 8.22 2.77 1.14; H 5.45 1.69 1.21; H 8.41 10.96 1.40; H 0.00 6.90 1.29; H -0.46 3.87 0.52; H 7.85 0.72 0.44; H -0.18 12.90 0.58; H 8.59 -1.02 0.12; H 0.07 1.64 1.22; H 0.12 10.17 1.17; H 5.39 10.09 1.32; H 7.22 8.99 2.56; H 5.44 6.84 1.23"}}, {"copies": 24, "per_nm²": 17.2, "mean_of_all_copies_eV": {"rev-vdW-DF2": -0.1, "r²SCAN+rVV10": -0.13, "optB88-vdW": -0.11, "RPBE": 0.02}, "in_rev-vdW-DF2": {"copies_by_their_bonds": {"H to 2 Al": 11, "H to 1 Al and 1 Ta": 6, "H to 1 Al": 3, "H to 2 Al and 1 Ta": 2, "H to 1 Ta": 2}, "bonds_to_the_slab_Å": {"H–Al": "1.60 to 2.03", "H–Ta": "1.82 to 1.89"}, "to_the_nearest_other_copy_Å": "1.65 to 2.65", "copies_under_a_slab_atom": 1, "mean_bader_charge_e": -0.73, "work_function_eV": 4.42, "largest_move_of_a_slab_atom_Å": 1.59, "the_last_copy_is_bonded": "H to 1 Ta", "the_last_copy's_wavenumbers_cm-1": "413 474 1619", "structure_Å": "H 0.14 1.53 1.15; H 5.69 1.84 1.38; H 8.06 11.17 1.18; H 5.53 10.27 1.22; H -0.37 3.53 0.44; H 3.59 -1.02 0.16; H 4.10 0.99 -0.55; H 1.47 9.98 2.33; H 2.81 2.58 1.27; H 8.05 6.01 1.24; H -0.42 10.05 1.24; H 5.81 4.67 0.53; H 4.08 9.19 -0.07; H 8.26 2.59 1.18; H 4.51 3.88 2.54; H -0.11 7.05 1.17; H 2.65 5.92 1.19; H 5.30 6.92 1.19; H 2.37 8.16 0.58; H 3.04 11.28 1.38; H 8.06 -0.05 0.57; H 2.27 0.44 0.50; H 0.37 5.01 0.46; H 8.46 8.42 0.51"}}, {"copies": 30, "per_nm²": 21.5, "mean_of_all_copies_eV": {"rev-vdW-DF2": -0.02, "r²SCAN+rVV10": -0.05, "optB88-vdW": -0.03, "RPBE": 0.11}, "in_rev-vdW-DF2": {"copies_by_their_bonds": {"H to 2 Al": 10, "H to 1 Al and 1 Ta": 7, "H to 2 Al and 1 Ta": 7, "H to 1 Al": 4, "H to 3 Al": 2}, "bonds_to_the_slab_Å": {"H–Al": "1.59 to 2.01", "H–Ta": "1.81 to 1.88"}, "to_the_nearest_other_copy_Å": "1.75 to 2.38", "mean_bader_charge_e": -0.74, "work_function_eV": 4.64, "largest_move_of_a_slab_atom_Å": 0.64, "the_last_copy_is_bonded": "H to 2 Al and 1 Ta", "the_last_copy's_wavenumbers_cm-1": "619 859 1579", "structure_Å": "H 7.72 0.04 0.49; H 5.68 7.19 0.95; H -0.01 10.22 1.30; H 4.02 2.25 2.13; H -0.89 12.64 0.69; H 5.52 10.33 1.28; H -1.29 9.08 -0.13; H -0.37 7.25 1.05; H 4.18 9.18 -0.07; H 1.51 6.49 2.08; H 2.02 9.17 0.49; H 2.61 5.37 0.29; H 8.20 5.89 1.10; H 8.13 11.08 1.30; H -0.34 1.44 1.22; H 7.92 8.12 0.46; H 9.63 -0.45 -0.11; H 8.17 2.55 1.16; H 2.78 3.15 0.34; H 2.87 11.23 1.35; H 4.03 5.95 2.04; H 5.78 5.01 0.42; H 0.97 12.58 0.68; H 1.55 2.22 2.16; H 5.24 3.36 0.30; H 3.03 7.58 0.43; H 0.15 5.18 0.36; H 0.72 3.51 0.22; H 5.85 1.35 1.11; H -1.37 3.88 0.11"}}, {"copies": 33, "per_nm²": 23.7, "mean_of_all_copies_eV": {"rev-vdW-DF2": -0.01, "r²SCAN+rVV10": -0.03, "optB88-vdW": -0.03, "RPBE": 0.12}, "in_rev-vdW-DF2": {"copies_by_their_bonds": {"H to 2 Al": 12, "H to 1 Al and 1 Ta": 10, "H to 2 Al and 1 Ta": 6, "H to 1 Al": 4, "H to 1 Ta": 1}, "bonds_to_the_slab_Å": {"H–Al": "1.59 to 2.02", "H–Ta": "1.82 to 1.94"}, "to_the_nearest_other_copy_Å": "1.95 to 2.67", "copies_under_a_slab_atom": 6, "mean_bader_charge_e": -0.72, "work_function_eV": 4.66, "largest_move_of_a_slab_atom_Å": 1.42, "the_last_copy_is_bonded": "H to 2 Al and 1 Ta", "the_last_copy's_wavenumbers_cm-1": "414 938 1643", "structure_Å": "H -0.19 12.55 0.58; H 4.01 11.73 2.37; H -0.15 10.33 1.30; H 5.48 1.72 1.17; H 3.81 0.82 2.54; H 2.85 9.86 -1.38; H 1.75 1.81 1.75; H 3.26 3.02 0.69; H 1.86 8.45 1.59; H 8.23 11.16 1.25; H 4.44 3.03 -0.90; H 5.44 13.52 0.44; H -1.12 8.83 -0.15; H 10.39 1.60 1.24; H 3.73 9.03 1.63; H 6.70 12.12 -0.09; H 1.13 3.70 0.21; H 4.13 11.98 -0.18; H 7.98 2.80 1.10; H 5.90 10.31 1.60; H 3.59 7.16 1.05; H 5.60 4.13 0.49; H 2.87 5.16 0.58; H 7.81 8.45 0.56; H -0.37 7.03 1.33; H 4.41 5.08 2.56; H 2.97 7.20 -1.26; H -0.63 4.59 0.53; H 1.45 5.71 2.40; H 0.97 5.71 -0.55; H 5.95 6.68 1.37; H 8.25 5.85 1.12; H 4.70 5.91 -0.77"}}], "denser_layers": "The search stopped at our limit of 24 copies a nm². The last rows may lie past any real saturation.", "unevenness": "In rev-vdW-DF2 these counts lie above patches of a thinner and a denser layer: 6 (0.21 eV a cell), 30 (0.51 eV a cell). Either the copies gather into islands, or the denser layer rebuilds the face, or the cell or the search missed a lower arrangement.", "lower_structures": ["In rev-vdW-DF2, with 30 in the cell, a start in which one of the slab's atoms left its site ended 0.55 eV a cell lower, so that layer is at best metastable."], "whether_the_methods_agree_on_further_copies": {"margin_eV": 0.05, "on_each_member's_sign": {"agree": 4, "disagree": 0, "too_close_to_tell": 2}, "on_each_pair's_order": {"agree": 6, "disagree": 0, "too_close_to_tell": 9}}, "doubts": ["Some of these results are doubtful; see the notes after them."], "notes_on_the_results": {"doubts": ["With 21, 24, 33 in the cell, atoms of the slab move by up to 1.6 Å, which the listed structures don't show. So those energies include a lifting of atoms or a rebuilding of the face, which wasn't searched for itself. They can lie several eV a cell above the lowest, so no further copy's energy is listed between such a row and the next."]}, "run_times": ["a search for a fragment's layers with the learned potential PET-MAD (117 atoms): 1,854 s on 16 vCPUs (AMD EPYC).", "anneals by molecular dynamics, and relaxations with a learned potential, and not DFT, 10 runs (85 to 117 atoms): 93 to 125 s each on one shared H100.", "relaxations with a learned potential, and not DFT, 10 runs (85 to 117 atoms): 1 to 2 s each on one shared H100.", "rev-vdW-DF2 relaxation of a slab in our DFT code, 43 runs (84 to 117 atoms): 35 to 264 s each on 16 vCPUs (AMD EPYC).", "rev-vdW-DF2 single point on a slab in our DFT code, with a search for lower electronic states, 12 runs (84 to 117 atoms): 18 to 384 s each on 16 vCPUs (AMD EPYC).", "r²SCAN+rVV10 single point on a slab in our DFT code, with a search for lower electronic states, 11 runs (84 to 117 atoms): 126 to 222 s each on 16 vCPUs (AMD EPYC).", "optB88-vdW single point on a slab in our DFT code, with a search for lower electronic states, 11 runs (84 to 117 atoms): 29 to 80 s each on 16 vCPUs (AMD EPYC, Intel Xeon).", "RPBE single point on a slab in our DFT code, with a search for lower electronic states, 11 runs (84 to 117 atoms): 28 to 84 s each on 16 vCPUs (AMD EPYC, Intel Xeon).", "rev-vdW-DF2 force constants of an adsorbate by finite differences in our DFT code, 10 runs (85 to 117 atoms): 78 to 225 s each on 16 vCPUs (AMD EPYC, Intel Xeon)."]}